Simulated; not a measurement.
{"step": "RuH2(PF3)3* → RuH2(PF3)2* + PF3*", "face": "RuAl(100)", "about": "Part of a network of reactions for the thermal atomic layer deposition of RuAl on itself. The slab was cut from the crystal at rev-vdW-DF2's lattice (a = 2.993 Å), and is 8.8 Å thick, with its lowest 57% of atoms held and Al outermost. In rev-vdW-DF2 it had the lowest surface energy of 8 endings of 5 low-index faces that aren't polar, each in its smallest cell, at chemical potentials midway between those of the film's equilibria with its two neighbouring solids. In rev-vdW-DF2's tests of this slab with Cl, CO and an adatom, a finer k-mesh than the energies' moved an energy of adsorption by up to 0.02 eV (0.9%), a wider cell (where the site was the same) by 0.02 eV (0.9%), and more held layers by 0.02 eV (1.2%), where the percentages are of those energies' mean size.", "method": "Plane-wave PAW DFT in our DFT code. rev-vdW-DF2 made the structures and vibrations, from starts that learned potentials proposed, and r²SCAN+rVV10, optB88-vdW and RPBE are single points on those structures. optB88-vdW is close kin to rev-vdW-DF2, so their agreement shows little, and RPBE has no dispersion, so it binds large fragments too weakly. A star marks what is adsorbed. Each fragment is alone in its cell on a clean face, where a film that grows is crowded and rough. Energies are electronic, with no zero-point energy unless they say so. The slab is Al72Ru54, with its lowest 72 atoms held, in a cell of 1.61 nm² by 27.5 Å, with a dipole correction. Its k-mesh is 2×2 shifted for structures and 3×3 for energies, which are extrapolated from a Gaussian smearing of 0.2 eV. Each energy had a search for lower electronic states. rev-vdW-DF2's also tested for a magnet, and the other methods have spin only where it found one. Wavenumbers are with the slab held still, so by the reduced mass the stretch of a bond to one of its atoms is too low, by up to about half where that atom is much the lighter. Reactants and products are each at their lowest found, and apart, from runs that aren't among those timed here. Atoms count as bonded within 1.22 times the sum of their covalent radii plus 0.1 Å, and hollows of different stacking aren't told apart.", "search": "The learned potential PET-MAD began 18 scans and 40 guesses with the bonds half made, and refined the lowest, which it also tried at 24 other places. Another learned potential climbed from 32 copies of the lowest tops. DFT tried 2 of the lowest paths, and a lower one may exist. Moves between sites and conformers are taken to be faster than the step. One calculator jumped between all these structures, which is the likely cause of any warning on its trajectory's energy.", "known_errors": ["Against 15 barriers of small molecules on Ru, Rh, Ir and NiAl, derived from measurements (three are those of functionals that match molecular beams, one of them RPBE), the mean absolute error was 0.41 eV (46% of the mean size) in rev-vdW-DF2, 0.50 (55%) in r²SCAN+rVV10, 0.35 (39%) in optB88-vdW and 0.16 (18%) in RPBE. On average rev-vdW-DF2 put the 7 from the gas 0.56 eV (77%) too low, the 5 splittings on the surface 0.29 eV (31%) too low and the 3 recombinations 0.28 eV (22%) too high. In rev-vdW-DF2, 29 differences between them of over 0.2 eV (0.87 on average) were 58% off, and 86% had the right sign. So rev-vdW-DF2 missed our pass mark (0.2 eV and 25%, with differences under 50% off and 85% right in sign). RPBE met it. Trends between faces are barely tested. No measured case had a halogen, a precursor or a large ligand, or was on Mo or a silicide.", "In all 26 whole reactions that were checked against tabulated enthalpies (of metal halides, carbonyls and RuO₄), all four methods put the way from the gaseous precursor to the film too far uphill, by a mean 1.6 to 1.9 eV a molecule (47% to 57% of the mean size). Their spread doesn't show this error, and how it's shared among the steps is unknown.", "A random 162 steps were searched again on PET-MAD alone, about three times as hard and from another seed. In rev-vdW-DF2 its top was over 0.1 eV lower (about 14% of a typical barrier) in 24, and that much higher in 11. Only 10 of the lower ones were converged saddles that lead to the products, and those were at most 0.5 eV lower.", "As a test of the program alone, VASP made r²SCAN+rVV10 single points on the same structures for 1099 steps of smaller fragments without spin. Its barriers differed from our DFT code's by a mean 0.004 eV (0.6% of their mean size), and by at most 0.03."], "outcome": "The top is a saddle that was converged on DFT's forces, with a negative curvature along its mode. DFT relaxations from its two sides gave the structures before and after it. Those could stop at 0.05 eV/Å, so either may be a shelf and no true minimum.", "top_above_the_reactants_eV": {"rev-vdW-DF2": 0.38, "r²SCAN+rVV10": 0.42, "optB88-vdW": 0.38, "RPBE": 0.44, "range": "0.06 eV, 15% of their mean size (0.04 eV without RPBE)"}, "rates": {"about": "By transition-state theory, at kT/h over the highest in free energy of the top and the two sides, with no tunnelling, diffusion or count of equivalent paths. Where two fragments meet, a constant is per site, and is to be multiplied by both coverages. The adsorbate's atoms vibrate harmonically on a rigid slab, with imaginary modes and those under 50 cm⁻¹ raised to that, which understates the entropy of what is loosely bound.", "°C": [200, 300, 400], "forward": {"rev-vdW-DF2_zero_point_change_to_the_top_eV": -0.01, "rev-vdW-DF2_prefactor_over_the_top_at_300_°C_per_s": "7.6e+12", "log10_rate_constant_per_s": {"rev-vdW-DF2": [8.9, 9.6, 10.1], "r²SCAN+rVV10": [8.5, 9.3, 9.9], "optB88-vdW": [8.9, 9.6, 10.1], "RPBE": [8.4, 9.2, 9.8], "range": [0.5, 0.4, 0.3], "range_without_RPBE": [0.4, 0.3, 0.2]}}, "backward": {"rev-vdW-DF2_zero_point_change_to_the_top_eV": 0.02, "rev-vdW-DF2_prefactor_over_the_top_at_300_°C_per_s": "1.2e+13", "log10_rate_constant_per_s": {"rev-vdW-DF2": [-18.2, -12.8, -8.9], "r²SCAN+rVV10": [-16.1, -11.0, -7.4], "optB88-vdW": [-18.5, -13.0, -9.1], "RPBE": [-17.7, -12.3, -8.6], "range": [2.4, 2.0, 1.7], "range_without_RPBE": [2.4, 2.0, 1.7]}}}, "in_rev-vdW-DF2": {"apart": {"RuH2(PF3)3*": "Ru to 1 Al; H to 1 Al (×2)", "RuH2(PF3)2*": "Ru to 4 Al and 1 Ru; H to 1 Al (×2)", "PF3*": "P to 4 Al; F to 1 Al (×2)"}, "along_the_path": {"before": {"eV_against_the_top_on_the_structures_mesh": -0.32, "parting_Ru1–P11_Å": 2.23, "bonded": "Ru to 3 Al; H to 1 Al (×2)"}, "top": {"eV_against_the_top_on_the_structures_mesh": 0.0, "parting_Ru1–P11_Å": 2.6, "bonded": "Ru to 4 Al; H to 1 Al (×2)"}, "after": {"eV_against_the_top_on_the_structures_mesh": -0.95, "parting_Ru1–P11_Å": 4.13, "bonded": "Ru to 4 Al and 1 Ru; H to 1 Al (×2)"}}, "at_the_top": {"bonds_to_the_slab_Å": {"Ru1–Al(s)": [2.87, 2.95, 2.99, 3.01], "H14–Al(s)": [1.81], "H15–Al(s)": [1.78]}, "own_bonds_Å": {"Ru1–P3": 2.22, "F2–P3": 1.59, "P3–F4": 1.59, "P3–F5": 1.59, "Ru1–P7": 2.2, "F6–P7": 1.59, "P7–F8": 1.59, "P7–F9": 1.59, "Ru1–P11": 2.6, "F10–P11": 1.59, "P11–F12": 1.6, "P11–F13": 1.61, "Ru1–H14": 1.74, "Ru1–H15": 1.78}, "bader_charge_e": -1.59, "bader_charges_e": {"Ru1": -0.15, "F2": -0.81, "P3": 2.24, "F4": -0.82, "F5": -0.79, "F6": -0.82, "P7": 2.25, "F8": -0.81, "F9": -0.79, "F10": -0.79, "P11": 2.35, "F12": -0.81, "F13": -0.78}, "work_function_eV": {"clean": 3.39, "with_it": 4.17}, "largest_move_of_a_slab_atom_Å": 0.11, "wavenumbers_cm-1": "167i 21 28 29 37 45 47 56 65 73 78 82 91 108 119 195 197 207 226 258 288 304 326 326 337 363 380 438 482 496 582 647 732 765 765 775 781 783 794 800 828 1077 1096 1319 1471", "structure_Å": "Ru1 0.00 0.00 2.18; F2 3.13 0.91 3.09; P3 1.98 -0.19 3.15; F4 2.90 -1.48 2.99; F5 1.92 -0.25 4.74; F6 -1.57 2.86 2.94; P7 -0.27 1.96 3.14; F8 0.82 3.13 3.08; F9 -0.35 1.91 4.72; F10 -2.53 -0.25 4.43; P11 -1.34 -1.24 4.04; F12 -2.23 -2.34 3.29; F13 -1.25 -1.99 5.45; H14 -1.71 0.00 1.85; H15 0.09 -1.75 1.82; Al(s) 2.09 -0.08 0.03; Al(s) -2.07 -0.09 0.08; Al(s) 0.02 -2.18 0.10; Al(s) 0.04 1.95 0.07"}}, "notes": ["Whatever has over nine atoms other than H is in a wider cell than the rest. Each energy is taken against its own cell's clean slab."], "run_times": ["a search for a fragment's poses with the learned potential PET-MAD (141 atoms): 1,278 s on 16 vCPUs (Intel Xeon).", "a search for a step's saddles with the learned potential PET-MAD (141 atoms): 2,660 s on 16 vCPUs (AMD EPYC).", "rev-vdW-DF2 search for a saddle and its ends in our DFT code, with the learned potential PET-MAD choosing the steps (141 atoms): 1,206 s on 16 vCPUs (AMD EPYC).", "rev-vdW-DF2 relaxation of a slab in our DFT code (126 atoms): 84 s on 16 vCPUs (AMD EPYC).", "rev-vdW-DF2 single point on a slab in our DFT code, with a search for lower electronic states, 3 runs (126 to 141 atoms): 52 to 442 s each on 16 vCPUs (AMD EPYC, Intel Xeon).", "r²SCAN+rVV10 single point on a slab in our DFT code, with a search for lower electronic states, 2 runs (126 to 141 atoms): 325 to 339 s each on 16 vCPUs (AMD EPYC, Intel Xeon).", "optB88-vdW single point on a slab in our DFT code, with a search for lower electronic states, 2 runs (126 to 141 atoms): 91 to 194 s each on 16 vCPUs (AMD EPYC, Intel Xeon).", "RPBE single point on a slab in our DFT code, with a search for lower electronic states, 2 runs (126 to 141 atoms): 63 to 85 s each on 16 vCPUs (AMD EPYC).", "searches for saddles and their ends with a learned potential, and not DFT (141 atoms): 14 s on one shared H100.", "rev-vdW-DF2 force constants of an adsorbate by finite differences in our DFT code, 3 runs (141 atoms): 758 to 964 s each on 16 vCPUs (AMD EPYC)."]}